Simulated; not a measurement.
{"formula": "Y2PtCu3Al4", "space_group": "P-4m2", "property": "electric field gradients and quadrupole couplings", "method": {"name": "r²SCAN", "program": "dft", "known_error": "These runs use's own PAW data, which differ from the ground state's."}, "notes": ["The gradients are for atoms at rest. Vzz is the tensor's principal value of largest size. A coupling is the size of eQVzz/h, for the isotope's tabulated quadrupole moment Q (Stone, IAEA, INDC(NDS)-0833, 2021). A site's number counts its element's sites in the structure's order.", "Spin–orbit coupling is left out, which can move the gradients at and beside Pt. In our tests it moved some heavy elements' by next to nothing, and Bi's in Bi₂Se₃ by over half.", "We haven't compared a gradient at Pt with measurement, so the known error doesn't cover it."], "caution": "Some of these results are doubtful; see the notes after them.", "structure": {"cell": {"a": 4.129, "c": 10.178}, "sites": [["Y", "2g", 0, 0.5, 0.2512], ["Pt", "1a", 0, 0, 0], ["Cu", "1b", 0.5, 0.5, 0], ["Cu", "2g", 0, 0.5, 0.6328], ["Al", "1c", 0.5, 0.5, 0.5], ["Al", "1d", 0, 0, 0.5], ["Al", "2g", 0, 0.5, 0.8679]], "relaxed_in": "r²SCAN", "starting_structure": "a calculated one from the Alexandria database"}, "values": {"sites": {"Y": {"Vzz_1e21_V_per_m2": 2.16, "asymmetry": 0.26}, "Pt": {"Vzz_1e21_V_per_m2": -13.3, "asymmetry": 0.0, "Vzz_axis": "along c"}, "Cu1": {"Vzz_1e21_V_per_m2": 0.6, "asymmetry": 0.0, "isotope": "63Cu", "quadrupole_coupling_size_MHz": 3.19, "highest_NQR_line_MHz": 1.6}, "Cu2": {"Vzz_1e21_V_per_m2": 1.68, "asymmetry": 0.05, "isotope": "63Cu", "quadrupole_coupling_size_MHz": 8.91, "highest_NQR_line_MHz": 4.46}, "Al1": {"Vzz_1e21_V_per_m2": -0.58, "asymmetry": 0.0, "isotope": "27Al", "quadrupole_coupling_size_MHz": 2.06, "highest_NQR_line_MHz": 0.619}, "Al2": {"Vzz_1e21_V_per_m2": -0.78, "asymmetry": 0.0, "isotope": "27Al", "quadrupole_coupling_size_MHz": 2.75, "highest_NQR_line_MHz": 0.824}, "Al3": {"Vzz_1e21_V_per_m2": 1.09, "asymmetry": 0.87, "isotope": "27Al", "quadrupole_coupling_size_MHz": 3.88, "highest_NQR_line_MHz": 1.05}}}, "ground_state": {"method": "r²SCAN", "program": "dft", "energy_above_hull_meV_per_atom": 66, "magnetic_order": "none"}, "notes_on_the_results": {"notes": ["By Löwdin's projections in the DFT code, Pt's d orbitals hold 9.07 electrons, and dxy + dx²−y² − (dxz + dyz)/2 − dz² is −0.01, with z along the axis of Vzz. These counts move charge from anions to cations, so they compare only between sites with like neighbours, and to about 0.03 electron. A positive imbalance makes Vzz more positive, but uneven p orbitals, which aren't counted, often outweigh it.", "The gradient at Pt is what is left of large parts that cancel.", "At Y, Cu1, Cu2, Al1, Al2 and Al3, a coarser mesh of k-points may change the gradient by up to a quarter, or by 0.04 × 10²¹ V/m² where it is small.", "Where the asymmetry is near 1, Vzz's sign and axis say little."]}, "run_times": {"this_property": ["r²SCAN single point with electric field gradients (10 atoms, 2,250 k-points): 70 s on 4 vCPUs (Intel Xeon).", "r²SCAN single point with electric field gradients on a coarser k-mesh as a check (10 atoms, 1,152 k-points): 78 s on 4 vCPUs (Intel Xeon).", "r²SCAN single point (10 atoms, 486 k-points): 58 s on 4 vCPUs (Intel Xeon).", "Together these used 14 vCPU-minutes."]}}